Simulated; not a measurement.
{"formula": "MnSb2Se4", "space_group": "C2/m", "property": "band gap and magnetic moments under pressure", "method": {"name": "r²SCAN+rVV10, from cells of slightly less and more volume with the shape and atoms relaxed, at 0 K", "program": "dft", "known_error": "In our tests of r²SCAN on nine mostly stiff crystals without moments, the gap's dE/d ln V was on average 1.0 eV from the measured one and its dE/dP 7 meV per GPa, though a soft crystal's error per GPa can be many times that, and those tests say nothing of a magnet's slopes."}, "notes": ["Its molecules, chains or layers are only weakly bound to one another, so the modulus, and any slope per GPa, is rough.", "The slopes leave out spin–orbit coupling, which can change them.", "The remaining notes are on the crystal's structure and ground state.", "A non-collinear magnetic order, of which none was calculated, may be lower.", "Without a U, the gap in r²SCAN+rVV10 of a compound with moments on an open d shell can be several times too narrow.", "r²SCAN+rVV10 can choose the wrong magnetic order, or give one to a crystal that really has none."], "caution": "Some of these results are doubtful; see the notes after them.", "values": {"gap_slope_with_pressure_meV_per_GPa": -66.3, "gap_slope_with_log_volume_eV": 1.67, "least_direct_gap_slope_with_log_volume_eV": 0.35, "log_moment_slope_with_log_volume": 0.04, "hydrostatic_bulk_modulus_GPa": 25.2}, "structure": {"cell": {"a": 13.204, "b": 3.967, "c": 15.419, "beta": 115.08}, "sites": [["Mn", "2a", 0, 0, 0], ["Mn", "2c", 0, 0, 0.5], ["Sb", "4i", 0.2314, 0, 0.3757], ["Sb", "4i", 0.3565, 0, 0.132], ["Se", "4i", 0.0124, 0, 0.1731], ["Se", "4i", 0.1653, 0, 0.6775], ["Se", "4i", 0.3419, 0, 0.9571], ["Se", "4i", 0.3952, 0, 0.5505]], "relaxed_in": "r²SCAN+rVV10", "starting_structure": "a calculated one from the Materials Project"}, "ground_state": {"method": "r²SCAN+rVV10", "program": "dft", "energy_above_hull_meV_per_atom": 0, "band_gap_eV": 0.95, "band_gap_with_spin_orbit_eV": 0.89, "magnetic_order": "antiferromagnetic"}, "notes_on_the_results": {"notes": ["With 2% less and more volume (steps of 0.02 in ln V), and the shape and atoms relaxed, in the same magnetic order, the pressure changes by +0.55 and −0.46 GPa, which is a bulk modulus of 25.2 GPa. Each 1% of volume changes a by 0.22%, b by 0.09% and c by 0.58%, and the angles too.", "The r²SCAN+rVV10 gap changes by −30 meV when squeezed and by +37 meV when stretched, so dE/d ln V is 1.67 eV and dE/dP is −66.3 meV per GPa.", "The least direct gap changes by −4 meV when squeezed and by +10 meV when stretched, so its dE/d ln V is 0.35 eV and its dE/dP is −13.7 meV per GPa. The two sides differ, so that slope is rough.", "The integral of the spin density's size, which is 0.70 μB per atom, changes by −0.09% when squeezed and by +0.08% when stretched, so d ln m/d ln V is 0.04.", "A slope of under 1 eV in the volume is within the method's error, so even its sign is unsure."]}, "run_times": {"this_property": ["r²SCAN+rVV10 relaxation in a fixed cell, 9 runs (28 atoms, 60 k-points, spin-polarised): from 48 s (3 steps) to 97 s (5 steps) on 16 vCPUs (AMD EPYC), summing to 11 min.", "r²SCAN+rVV10 single point with band energies, 3 runs (28 atoms, 60 k-points, spin-polarised): from 42 s (bands at 26 k-points) to 51 s (bands at 37 k-points) on 16 vCPUs (AMD EPYC), summing to 2.4 min.", "Together these used 3.5 vCPU-hours."]}}